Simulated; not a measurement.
{"formula": "C10H24Mn2O14", "space_group": "P-1", "property": "band gap and magnetic moments under pressure", "method": {"name": "r²SCAN+rVV10, from cells of slightly less and more volume with the shape and atoms relaxed, at 0 K", "program": "dft", "known_error": "In our tests of r²SCAN on nine mostly stiff crystals without moments, the gap's dE/d ln V was on average 1.0 eV from the measured one and its dE/dP 7 meV per GPa, though a soft crystal's error per GPa can be many times that, and those tests say nothing of a magnet's slopes."}, "notes": ["Its molecules, chains or layers are only weakly bound to one another, so the modulus, and any slope per GPa, is rough.", "The remaining notes are on the crystal's structure and ground state.", "Without a U, the gap in r²SCAN+rVV10 of a compound with moments on an open d shell can be several times too narrow.", "r²SCAN+rVV10 can choose the wrong magnetic order, or give one to a crystal that really has none."], "structure": {"cell": {"a": 7.569, "b": 7.818, "c": 7.77, "alpha": 85.07, "beta": 81.72, "gamma": 70.67}, "sites": [["Mn", "2i", 0.2207, 0.1571, 0.1176], ["H", "2i", 0.0157, 0.3519, 0.8566], ["H", "2i", 0.0624, 0.8149, 0.089], ["H", "2i", 0.1898, 0.0932, 0.7359], ["H", "2i", 0.1937, 0.9201, 0.6477], ["H", "2i", 0.2048, 0.4515, 0.4888], ["H", "2i", 0.3001, 0.3737, 0.6835], ["H", "2i", 0.3165, 0.0908, 0.4469], ["H", "2i", 0.3031, 0.5795, 0.9399], ["H", "2i", 0.3434, 0.5208, 0.1542], ["H", "2i", 0.3663, 0.6836, 0.4412], ["H", "2i", 0.4435, 0.6331, 0.6465], ["H", "2i", 0.5081, 0.0779, 0.3279], ["C", "2i", 0.0787, 0.6237, 0.698], ["C", "2i", 0.2511, 0.4956, 0.5998], ["C", "2i", 0.405, 0.5677, 0.0303], ["C", "2i", 0.4101, 0.756, 0.0552], ["C", "2i", 0.411, 0.5725, 0.5382], ["O", "2i", 0.0405, 0.44, 0.2106], ["O", "2i", 0.0491, 0.7928, 0.6915], ["O", "2i", 0.0525, 0.2221, 0.9003], ["O", "2i", 0.2509, 0.88, 0.0826], ["O", "2i", 0.2629, 0.0074, 0.6456], ["O", "2i", 0.3694, 0.1289, 0.3319], ["O", "2i", 0.4356, 0.2166, 0.9473]], "relaxed_in": "r²SCAN+rVV10", "starting_structure": "a measured one from the Crystallography Open Database"}, "values": {"gap_slope_with_pressure_meV_per_GPa": -186, "gap_slope_with_log_volume_eV": 3.7, "least_direct_gap_slope_with_log_volume_eV": 3.71, "log_moment_slope_with_log_volume": 0.01, "hydrostatic_bulk_modulus_GPa": 19.9}, "ground_state": {"method": "r²SCAN+rVV10", "program": "dft", "energy_above_hull_meV_per_atom": 67, "band_gap_eV": 3.31, "magnetic_order": "antiferromagnetic"}, "notes_on_the_results": {"notes": ["With 2% less and more volume (steps of 0.02 in ln V), and the shape and atoms relaxed, in the same magnetic order, the pressure changes by +0.42 and −0.37 GPa, which is a bulk modulus of 19.9 GPa. Each 1% of volume changes a by 0.07%, b by 0.25% and c by 0.73%, and the angles too.", "The r²SCAN+rVV10 gap changes by −75 meV when squeezed and by +73 meV when stretched, so dE/d ln V is 3.70 eV and dE/dP is −186.1 meV per GPa.", "The gap stays direct, so the least direct gap has nearly the same slope.", "The integral of the spin density's size, which is 0.20 μB per atom, changes by −0.02% when squeezed and by +0.02% when stretched, so d ln m/d ln V is 0.01.", "The remaining notes are on the crystal's structure and ground state.", "Its volume ends 5% smaller than in the measured structure from which it began. The calculation leaves out thermal and zero-point expansion."]}, "run_times": {"this_property": ["r²SCAN+rVV10 relaxation in a fixed cell, 11 runs (50 atoms, 120 k-points, spin-polarised): from 2.5 min (4 steps) to 5.3 min (8 steps) on 16 vCPUs (AMD EPYC), summing to 43 min.", "r²SCAN+rVV10 single point with band energies, 3 runs (50 atoms, 120 k-points, bands at 50 k-points, spin-polarised): 68 s to 1.8 min each on 16 vCPUs (AMD EPYC), summing to 4.4 min.", "Together these used 13 vCPU-hours."]}}